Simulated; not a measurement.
{"formula": "LaGa4Am3O12", "space_group": "Pm", "property": "orbital make-up of the electronic states", "method": {"name": "r²SCAN, with Löwdin's projections of the states", "program": "our DFT code", "known_error": "In our tests on 61 crystals, our DFT code and VASP agreed within 0.05 eV on a centre and 1 point on a share nine times in ten, but another choice of orbitals often changes a share by 10 to 60% of itself, and typically moves a centre by 0.1 eV, or by 0.3 for an early metal's d and 0.7 for a metal's p."}, "notes": ["Our DFT code projects the states on free atoms' orbitals, made orthogonal by Löwdin's method, and our own script averages over energy, so counts and shares are approximate.", "A shell's centre is the mean energy of the middle 80% of its filled states, over all its element's atoms, and its marks are the means around their 10% and 90% points. Its count includes its share of the bonds, so a formally empty shell has one too.", "What a shell has below the lowest energy that is counted, as in the 2s bands of N, O and F, is left out, so its count can be short.", "Energies are from the valence-band top, and states are counted down to −12 eV, or −17 for Ga 4s. A shell may have gaps between its marks, so its centre is a mean and needn't be a level. Weight in a distant band can pull a mark far out, and the centre too.", "In reality the 5f states of Am are much changed by spin–orbit coupling and by correlation, which are left out, so their figures are only a rough guide.", "The shares of the highest filled and the lowest empty state are means over any states that are degenerate with them. Those within 0.3 eV can differ, since a flatter band nearby can outweigh that state.", "The rest of the states lies in shells that aren't named, such as most elements' outer s, or in no orbital, as between the atoms. Most metals' empty p shells aren't projected on, so their neighbours' counts and shares take in part of that weight.", "The d shells of La and Am are wide enough to take in part of the neighbours' states, so their weight in the filled states can be too high.", "The f shell of La is empty in the free atom, so its count is mixed in from other states, and its weight in the filled states depends much on the projection.", "The remaining notes are on the crystal's structure and ground state.", "Nearly all the compounds of Am from which the hull is built are copies of like elements' compounds, so a missing competing phase is likelier than usual.", "A partly filled 5f shell has several states in r²SCAN, and a calculation can end in one that is up to 0.1 eV per atom above the lowest, with another gap and another ranking of the magnetic orders. In our tests against measurement, r²SCAN bound trivalent americium too weakly, by about 0.8 eV for each Am atom, and tetravalent by 0.4. So it can make americium divalent where it really isn't.", "The ground state's moments on americium are the spins alone, without the orbital moments that spin–orbit coupling brings. In trivalent americium, the usual kind, the orbital moment cancels the spin, so americium may really have no moment.", "r²SCAN puts the filled 5f levels of americium too high and the empty ones too low, so the real gap may be much wider than r²SCAN's, as it was by 1.5 to 2 eV in our tests of three dioxides.", "r²SCAN can choose the wrong magnetic order, or give one to a crystal that really has none."], "structure": {"cell": {"a": 5.436, "b": 7.771, "c": 5.479, "beta": 90.39}, "sites": [["La", "1a", 0.0035, 0, 0.0086], ["Ga", "2c", 0.0088, 0.2516, 0.5415], ["Ga", "2c", 0.509, 0.2516, 0.0397], ["Am", "1a", 0.513, 0, 0.5039], ["Am", "1b", 0.0125, 0.5, 0.0775], ["Am", "1b", 0.5055, 0.5, 0.5749], ["O", "1a", 0.0803, 0, 0.5523], ["O", "1a", 0.4489, 0, 0.0542], ["O", "1b", 0.5807, 0.5, 0.0229], ["O", "1b", 0.9387, 0.5, 0.5262], ["O", "2c", 0.2112, 0.2883, 0.8393], ["O", "2c", 0.3066, 0.284, 0.3391], ["O", "2c", 0.7091, 0.2155, 0.7393], ["O", "2c", 0.8048, 0.2201, 0.2442]], "relaxed_in": "r²SCAN", "starting_structure": "a guess, made by putting other elements into another crystal's structure, with its cell estimated from like compounds, by learned potentials and a fit to DFT's volumes"}, "values": {"filled_shells": {"La 5d": {"electrons_per_atom": 1.1, "centre_eV": -4.36, "lower_mark_eV": -6.6, "upper_mark_eV": -2.8}, "La 4f": {"electrons_per_atom": 0.2, "centre_eV": -3.45, "lower_mark_eV": -5.8, "upper_mark_eV": -2.2}, "Ga 4s": {"electrons_per_atom": 0.5, "centre_eV": -7.67, "lower_mark_eV": -9.5, "upper_mark_eV": -4.5}, "Ga 4p": {"electrons_per_atom": 0.7, "centre_eV": -5.5, "lower_mark_eV": -7.3, "upper_mark_eV": -3.6}, "Am 6d": {"electrons_per_atom": 1.1, "centre_eV": -4.5, "lower_mark_eV": -7.0, "upper_mark_eV": -2.7}, "Am 5f": {"electrons_per_atom": 6.2, "centre_eV": -0.85, "lower_mark_eV": -2.5, "upper_mark_eV": -0.3}, "O 2p": {"electrons_per_atom": 4.9, "centre_eV": -3.9, "lower_mark_eV": -6.6, "upper_mark_eV": -2.5}}, "shares_within_0.3_eV_of_the_valence_band_top_percent": {"Am 5f": 85, "O 2p": 12, "Am 6d": 1, "the rest": 1}, "shares_within_0.3_eV_of_the_conduction_band_bottom_percent": {"Am 5f": 86, "O 2p": 10, "Am 6d": 1, "the rest": 2}, "shares_of_the_highest_filled_state_percent": {"Am 5f": 79, "O 2p": 18, "Am 6d": 1, "the rest": 1}, "shares_of_the_lowest_empty_state_percent": {"Am 5f": 91, "O 2p": 5, "the rest": 2}, "other_spins_edge_below_the_valence_band_top_eV": 2.18, "other_spins_edge_above_the_conduction_band_bottom_eV": 2.04, "top_and_bottom_have_opposite_spins": false}, "ground_state": {"method": "r²SCAN", "program": "our DFT code", "energy_above_hull_meV_per_atom": 30, "magnetic_order": "ferromagnetic"}, "run_times": {"this_property": ["Our DFT code, r²SCAN single point with density of states (20 atoms, 144 k-points, 700-point k-mesh for the density of states, spin-polarised): 5.3 min on 16 vCPUs (Intel Xeon)."]}}